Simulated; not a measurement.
{"formula": "Tl2HfTe3O12", "space_group": "R-3m", "property": "orbital make-up of the electronic states", "method": {"name": "r²SCAN, with Löwdin's projections of the states", "program": "our DFT code", "known_error": "In our tests on 61 crystals, our DFT code and VASP agreed within 0.05 eV on a centre and 1 point on a share nine times in ten, but another choice of orbitals often changes a share by 10 to 60% of itself, and typically moves a centre by 0.1 eV, or by 0.3 for an early metal's d and 0.7 for a metal's p."}, "notes": ["Our DFT code projects the states on free atoms' orbitals, made orthogonal by Löwdin's method, and our own script averages over energy, so counts and shares are approximate.", "A shell's centre is the mean energy of the middle 80% of its filled states, over all its element's atoms, and its marks are the means around their 10% and 90% points. Its count includes its share of the bonds, so a formally empty shell has one too.", "What a shell has below the lowest energy that is counted, as in the 2s bands of N, O and F, is left out, so its count can be short.", "Energies are from the valence-band top, and states are counted down to −12 eV, or −17 for Tl 6s and Te 5s. A shell may have gaps between its marks, so its centre is a mean and needn't be a level. Weight in a distant band can pull a mark far out, and the centre too.", "The shares of the highest filled and the lowest empty state are means over any states that are degenerate with them. Those within 0.3 eV can differ, since a flatter band nearby can outweigh that state.", "The rest of the states lies in shells that aren't named, such as most elements' outer s, or in no orbital, as between the atoms. Most metals' empty p shells aren't projected on, so their neighbours' counts and shares take in part of that weight.", "These states are calculated without spin–orbit coupling, which would split Hf 5d, Te 5p and Tl 6p.", "The remaining notes are on the crystal's structure and ground state.", "The gap in r²SCAN is typically 20 to 30% too narrow, by our tests."], "structure": {"cell": {"a": 7.218, "c": 18.055}, "sites": [["Tl", "6c", 0, 0, 0.3657], ["Hf", "3a", 0, 0, 0], ["Te", "9d", 0.5, 0, 0.5], ["O", "18h", 0.131, 0.869, 0.1884], ["O", "18h", 0.1347, 0.8653, 0.9347]], "relaxed_in": "r²SCAN", "starting_structure": "a calculated one from the Alexandria database"}, "values": {"filled_shells": {"Tl 6s": {"electrons_per_atom": 1.9, "centre_eV": -2.45, "lower_mark_eV": -3.9, "upper_mark_eV": -0.6}, "Tl 6p": {"electrons_per_atom": 0.4, "centre_eV": -2.44, "lower_mark_eV": -4.3, "upper_mark_eV": -1.0}, "Hf 5d": {"electrons_per_atom": 1.7, "centre_eV": -3.16, "lower_mark_eV": -6.2, "upper_mark_eV": -1.0}, "Te 5s": {"electrons_per_atom": 0.7, "centre_eV": -9.71, "lower_mark_eV": -10.9, "upper_mark_eV": -6.2}, "Te 5p": {"electrons_per_atom": 1.2, "centre_eV": -5.61, "lower_mark_eV": -8.3, "upper_mark_eV": -3.2}, "O 2p": {"electrons_per_atom": 5.0, "centre_eV": -2.24, "lower_mark_eV": -6.1, "upper_mark_eV": -0.4}}, "shares_within_0.3_eV_of_the_valence_band_top_percent": {"O 2p": 94, "Tl 6s": 3, "Hf 5d": 1, "the rest": 2}, "shares_within_0.3_eV_of_the_conduction_band_bottom_percent": {"O 2p": 39, "Te 5s": 36, "Hf 5d": 8, "Tl 6s": 1, "Tl 6p": 1, "the rest": 14}, "shares_of_the_highest_filled_state_percent": {"O 2p": 99, "the rest": 1}, "shares_of_the_lowest_empty_state_percent": {"O 2p": 38, "Te 5s": 37, "Hf 5d": 9, "Tl 6s": 2, "Tl 6p": 1, "the rest": 14}}, "ground_state": {"method": "r²SCAN", "program": "our DFT code", "energy_above_hull_meV_per_atom": 0, "magnetic_order": "none"}, "run_times": {"this_property": ["Our DFT code, r²SCAN single point with density of states (18 atoms, 5×5×5 k-mesh, 10×10×10 k-mesh for the density of states): 19 s on 16 vCPUs (AMD EPYC)."]}}